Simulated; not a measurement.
{"formula": "LaMnCuC", "space_group": "P4/nmm", "property": "Bader charges", "method": {"name": "r²SCAN, with Bader's analysis of the density", "program": "our DFT code", "known_error": "In our tests on over 100 crystals, our DFT code's and VASP's mean charges of an element differed by 0.01 e in the median, and by about 0.3 e at most, in perchlorates, where our DFT code's match a calculation with all the electrons."}, "notes": ["A Bader charge is not an oxidation state: in a salt it's usually smaller, and in an alloy it also counts how the atoms share the space.", "Our own script averages the atoms' charges, and gives any maximum of the density on a bond between two like atoms of a non-metal or metalloid to those atoms.", "Electrons between the atoms, as in an electride, count as an atom's unless the density has a maximum there.", "The remaining notes are on the crystal's structure and ground state.", "r²SCAN can give a metal moments that are too large, or that the real one lacks, and can choose the wrong order."], "values": {"mean_charges_e": {"La": 1.4, "Mn": 0.76, "Cu": -0.46, "C": -1.7}, "mean_basin_volumes_Å3": {"La": 21.5, "Mn": 9.7, "Cu": 18.0, "C": 13.7}}, "structure": {"origin_choice": 2, "cell": {"a": 3.45, "c": 10.577}, "sites": [["La", "2c", 0.25, 0.25, 0.2491], ["Mn", "2a", 0.75, 0.25, 0], ["Cu", "2b", 0.75, 0.25, 0.5], ["C", "2c", 0.25, 0.25, 0.8864]], "relaxed_in": "r²SCAN", "starting_structure": "a calculated one from the Alexandria database"}, "ground_state": {"method": "r²SCAN", "program": "our DFT code", "energy_above_hull_meV_per_atom": 148, "magnetic_order": "antiferromagnetic"}, "run_times": {"this_property": ["Our DFT code, r²SCAN single point with Bader charges (8 atoms, 726 k-points, spin-polarised): 3.7 min on 4 vCPUs (Intel Xeon)."]}}